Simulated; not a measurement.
{"formula": "Na2MnSn2S6", "space_group": "C2/m", "property": "Bader charges", "method": {"name": "r²SCAN, with Bader's analysis of the density", "program": "our DFT code", "known_error": "In our tests on over 100 crystals, our DFT code's and VASP's mean charges of an element differed by 0.01 e in the median, and by about 0.3 e at most, in perchlorates, where our DFT code's match a calculation with all the electrons."}, "notes": ["A Bader charge is not an oxidation state: in a salt it's usually smaller, and in an alloy it also counts how the atoms share the space.", "Our own script averages the atoms' charges, and gives any maximum of the density on a bond between two like atoms of a non-metal or metalloid to those atoms.", "The values leave out spin–orbit coupling.", "The remaining notes are on the crystal's structure and ground state.", "r²SCAN can choose the wrong magnetic order, or give one to a crystal that really has none."], "caution": "The crystal's structure or ground state is in some doubt; see the notes after the results.", "values": {"mean_charges_e": {"Na": 0.87, "Mn": 1.3, "Sn": 1.72, "S": -1.08}, "mean_basin_volumes_Å3": {"Na": 9.6, "Mn": 11.7, "Sn": 14.4, "S": 30.4}}, "structure": {"cell": {"a": 6.448, "b": 11.168, "c": 7.104, "beta": 107.74}, "sites": [["Na", "4g", 0, 0.1646, 0], ["Mn", "2c", 0, 0, 0.5], ["Sn", "4h", 0, 0.332, 0.5], ["S", "4i", 0.2668, 0, 0.2925], ["S", "8j", 0.2395, 0.171, 0.7141]], "relaxed_in": "r²SCAN", "starting_structure": "a calculated one from the Alexandria database"}, "ground_state": {"method": "r²SCAN", "program": "our DFT code", "energy_above_hull_meV_per_atom": 0, "magnetic_order": "antiferromagnetic"}, "notes_on_the_results": {"notes": ["The remaining notes are on the crystal's structure and ground state.", "Without a U, the gap in r²SCAN of a compound with moments on an open d shell can be several times too narrow."]}, "run_times": {"this_property": ["Our DFT code, r²SCAN single point with Bader charges (22 atoms, 90 k-points, spin-polarised): 46 s on 16 vCPUs (Intel Xeon)."]}}